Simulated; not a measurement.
{"formula": "Ca2Ir3O8", "space_group": "C2/m", "property": "refractive index and optical absorption", "method": {"name": "r²SCAN by independent particles, moved to HSE06's gap, without excitons, local fields, phonons or spin–orbit coupling", "program": "The DFT code (and the DFT code for the ground state's spin–orbit coupling)", "known_error": "We have no test on magnets, and in our tests on 54 other crystals with direct gaps over 1.2 eV, it missed the refractive index measured below the gap by 3% on average."}, "notes": ["Spin–orbit coupling, which is left out, may change the gap and this spectrum.", "The onsets share the error of HSE06's gap. In our one test on a magnet of a 4d or 5d metal HSE06's gap was about 2 eV wider than the measured one, and in 44 magnetic insulators of 3d metals it missed by 0.7 eV on average.", "The remaining notes are on the crystal's structure and ground state.", "The magnetic orders were compared without spin–orbit coupling, which is strong on Ir, and can change which is lowest.", "r²SCAN can choose the wrong magnetic order, or give one to a crystal that really has none."], "caution": "Some of these results are doubtful; see the notes after them.", "values": {"refractive_index_at_long_wavelengths": 2.85, "electronic_permittivity": 8.43, "refractive_index_at_589_nm": 2.28, "refractive_index_at_589_nm_by_polarisation": {"at 6° from b": 2.42, "at 13° from a": 2.07, "at 33° from c": 2.35}, "birefringence_at_long_wavelengths": 1.382, "birefringence_at_589_nm": 0.351, "abbe_number": null, "onset_of_direct_absorption_at_1_per_μm_eV": 1.5, "onset_above_band_gap_eV": 0.06, "onset_of_direct_absorption_at_10_per_μm_eV": 1.52, "direct_absorption_at_589_nm_per_μm": 42, "efficiency_of_an_ideal_solar_cell_0.5_μm_thick_by_direct_absorption_percent": 30.0}, "structure": {"cell": {"a": 10.878, "b": 6.293, "c": 5.288, "beta": 111.01}, "sites": [["Ca", "4i", 0.2787, 0, 0.8392], ["Ir", "2a", 0, 0, 0], ["Ir", "4h", 0, 0.2556, 0.5], ["O", "4i", 0.0979, 0, 0.4154], ["O", "4i", 0.4003, 0, 0.5577], ["O", "8j", 0.1051, 0.2216, 0.8951]], "relaxed_in": "r²SCAN", "starting_structure": "a calculated one from the Alexandria database"}, "ground_state": {"method": "r²SCAN", "program": "The DFT code, and the DFT code for spin–orbit coupling, in r²SCAN's locally collinear form", "energy_above_hull_meV_per_atom": 55, "magnetic_order": "antiferromagnetic"}, "notes_on_the_results": {"notes": ["Every transition is moved up by 1.13 eV, which makes the least direct gap 1.50 eV, as in HSE06. The band gap in HSE06 is 1.45 eV, and without phonons nothing is absorbed between the two.", "The transition across r²SCAN's least direct gap is weak: its Kane energy 2|p|²/m is 0.12 eV, as a mean over polarisations. No transition at that point up to 3.0 eV higher has a mean Kane energy of 1 eV. But absorption is strong just above that gap, so the transition across the least direct gap doesn't describe the edge.", "Some polarisation reaches 1 per μm at 1.50 eV, and at 1.60 eV all of them do, a spread of 0.10 eV. The first polarisation lies at 16° from b and the last at 13° from a, 87° apart.", "Up to 9 eV, the mean ε₂, smoothed, has peaks of 14 at 1.6 eV, 3.5 at 5.4 eV and 7.3 at 8.2 eV.", "Light of 589 nm lies above the direct gap, so the index there is the real part of a complex one, which we haven't tested and which can change fast with the wavelength. The mean index doesn't rise from 656 nm to 486, where it is 3.33 and 1.24, so it has no Abbe number.", "The mean indices, the absorption, its onsets and the efficiency are from n and k averaged over the three principal polarisations, whose permittivities are the eigenvalues of the complex tensor. The electronic permittivity is the mean of those eigenvalues in the static limit, and so needn't be the mean index squared. At 589 nm the three polarisations have indices of 1.94, 2.44 and 2.46, and coefficients 4πk/λ of 11, 80 and 34 per μm. The principal polarisations aren't all linear here, so their indices differ from those of linear ones, which give the birefringence. The onsets that are given for single polarisations are for linear ones, which needn't be these. Where the polarisations differ much, a real film or powder can be far from their mean, depending on its grains' size and orientation. Strong transitions at lower photon energies push at least one polarisation's ε₁ near or below zero there. Local fields and those transitions' lifetimes would move and weaken that resonance, so the values at this wavelength are only rough.", "Sunlight (AM1.5G) offers 31.0 mA/cm² above the band gap of 1.45 eV, of which a film 500 nm thick on a mirror, with no reflection at its front, absorbs 28.5 by direct transitions. With only the radiative loss of a perfect absorber with that gap, a film's efficiency would be 30.0%. That is as uncertain as the absorption near the edge.", "The shift exceeds the gap that it corrects, so the strength of the absorption near the edge is uncertain. Where that absorption is strong, the index is uncertain too, even at long wavelengths. In a magnet one shift for all transitions is crude, and those within an ion's own shell, which colour many such crystals, are missing. Its magnetic order, with its orbitals, has less symmetry than the given structure, and so adds to any difference between polarisations. Domains, or warmth, would average that part out. If p, d or f levels of Ir form a band edge, spin–orbit coupling mixes them, which can brighten a weak or forbidden transition, though not one that parity forbids, and can shrink the spread between polarisations.", "HSE06 can hold up moments and open a false gap in a compound of a 4d or 5d metal that is really a metal, as many ruthenates and molybdates are.", "The remaining notes are on the crystal's structure and ground state.", "In its magnetic order, a distortion strains the crystal by up to 0.6% and shifts atoms by up to 0.02 Å, which is averaged out in the structure that is given.", "Without a U, the gap in r²SCAN of a compound with moments on an open d shell can be several times too narrow.", "The two runs' gaps are 0.39 eV with the coupling and 0.33 eV without it. The gap with the coupling is given as it stands, so its difference from the ground state's own gap includes the change of PAW data. With the coupling, single spins ended up to 77° from their starting order and axis, so its changes include that.", "With spin–orbit coupling, Ir's spin density can point many ways within each atom, and r²SCAN has no unique form for that. The run with it takes the locally collinear form, which follows the spin's direction at each point. The gap and Ir's spin can depend strongly on that choice, and on the code. The projected form, which is the DFT code's default and takes only the spin along one axis, tends to give narrower gaps, and the multicollinear form wider ones. None is known to be the most accurate."]}, "run_times": {"this_property": ["HSE06 single point with band energies (26 atoms, 24 k-points, bands at 8 k-points, spin-polarised): 1.9 min on 16 vCPUs (AMD EPYC).", "r²SCAN single point with independent-particle optics, 2 runs (26 atoms, 256 k-points, spin-polarised): 3.8 min (1 k-point for the optics, 80 empty bands) and 4.3 h (125 empty bands) on 16 vCPUs (AMD EPYC).", "Together these used 71 vCPU-hours."]}}